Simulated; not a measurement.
{"formula": "Ca8Rh3Pt2", "space_group": "Cmmm", "property": "electric field gradients and quadrupole couplings", "method": {"name": "r²SCAN", "program": "dft", "known_error": "These runs use's own PAW data, which differ from the ground state's."}, "notes": ["The gradients are for atoms at rest. Vzz is the tensor's principal value of largest size. A coupling is the size of eQVzz/h, for the isotope's tabulated quadrupole moment Q (Stone, IAEA, INDC(NDS)-0833, 2021). A site's number counts its element's sites in the structure's order.", "Spin–orbit coupling is left out, which can move the gradients at and beside Pt. In our tests it moved some heavy elements' by next to nothing, and Bi's in Bi₂Se₃ by over half.", "We haven't compared a gradient at Pt with measurement, so the known error doesn't cover it."], "caution": "Some of these results are doubtful; see the notes after them.", "values": {"sites": {"Ca1": {"Vzz_1e21_V_per_m2": 0.3, "asymmetry": 0.88, "isotope": "43Ca", "quadrupole_coupling_size_MHz": 0.292, "highest_NQR_line_MHz": 0.057}, "Ca2": {"Vzz_1e21_V_per_m2": -1.61, "asymmetry": 0.98, "isotope": "43Ca", "quadrupole_coupling_size_MHz": 1.59, "highest_NQR_line_MHz": 0.305}, "Ca3": {"Vzz_1e21_V_per_m2": -1.61, "asymmetry": 0.16, "isotope": "43Ca", "quadrupole_coupling_size_MHz": 1.59, "highest_NQR_line_MHz": 0.34}, "Rh1": {"Vzz_1e21_V_per_m2": null}, "Rh2": {"Vzz_1e21_V_per_m2": 3.71, "asymmetry": 0.16}, "Pt": {"Vzz_1e21_V_per_m2": -9.62, "asymmetry": 0.14, "Vzz_axis": "along b"}}}, "structure": {"cell": {"a": 9.713, "b": 13.856, "c": 4.863}, "sites": [["Ca", "4i", 0, 0.1209, 0], ["Ca", "4i", 0, 0.3773, 0], ["Ca", "8q", 0.2486, 0.3785, 0.5], ["Rh", "2c", 0.5, 0, 0.5], ["Rh", "4g", 0.2578, 0, 0], ["Pt", "4j", 0, 0.2497, 0.5]], "relaxed_in": "r²SCAN", "starting_structure": "a calculated one from the Alexandria database"}, "ground_state": {"method": "r²SCAN", "program": "dft", "energy_above_hull_meV_per_atom": 79, "magnetic_order": "none"}, "notes_on_the_results": {"notes": ["In 10²¹ V/m², Vzz comes out as +0.2 (asymmetry 0.52) at Rh1. That isn't given as a value, since it changes much with the k-points.", "By Löwdin's projections in the DFT code, Pt's d orbitals hold 9.28 electrons, and dxy + dx²−y² − (dxz + dyz)/2 − dz² is +0.02, with z along the axis of Vzz. These counts move charge from anions to cations, so they compare only between sites with like neighbours, and to about 0.03 electron. A positive imbalance makes Vzz more positive, but uneven p orbitals, which aren't counted, often outweigh it.", "The gradient at Pt is what is left of large parts that cancel.", "At Ca1, Ca2, Ca3 and Rh2, a coarser mesh of k-points may change the gradient by up to a quarter, or by 0.04 × 10²¹ V/m² where it is small.", "Where the asymmetry is near 1, Vzz's sign and axis say little."]}, "run_times": {"this_property": ["r²SCAN single point with electric field gradients (13 atoms, 600 k-points): 3.6 min on 4 vCPUs (Intel Xeon).", "r²SCAN single point with electric field gradients on a coarser k-mesh as a check (13 atoms, 250 k-points): 50 s on 4 vCPUs (Intel Xeon).", "r²SCAN single point (13 atoms, 250 k-points): 9 s on 16 vCPUs (AMD EPYC).", "Together these used 20 vCPU-minutes."]}}